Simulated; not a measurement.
{"formula": "InSiS3", "space_group": "C2/m", "property": "point defect", "of": {"defect": "Cl on S's site", "site": ["S", "4i", 0.3091, 0, 0.1141]}, "method": {"name": "r²SCAN+rVV10 supercell at one k-point, searched from several starting structures in PBEsol, corrected for its size, and set against HSE06's band edges", "program": "VASP 6.6.1, with our DFT code for the band edges and the permittivity, and pydefect 0.10.1 for the correction"}, "notes": ["Charges from +1 to −1 were calculated, in a supercell of 50 atoms whose images lie 10.3 Å apart. There, at one mean-value k-point, away from Γ, VASP relaxed 13 defect structures with PBEsol, and then, with r²SCAN+rVV10, the best at each charge that the defect held. A relaxation stops, often at its first step in the second functional, once it is predicted to gain under 4 meV more in the first or 8 meV in the second, and that gain is counted. One that runs out of steps may have up to 50 meV left. The size correction (after Kumagai and Oba) uses a static permittivity of 7.3 to 14.6 by axis. Of three sites it is on the one that is lowest at a charge of +1, by 0.09 and 0.50 eV in PBEsol. Its other charges were started only there, and on another site its levels may differ.", "Only the nearest neighbours are listed, so longer bonds may be left out.", "The remaining notes are on the crystal's structure and ground state.", "The gap in r²SCAN+rVV10 is typically 20 to 30% too narrow, by our tests."], "caution": "Some of these results are doubtful; see the notes after them.", "values": {"host_band_gap_eV": 2.29, "stable_charges": [1, -1], "further_charges_may_be_stable": true, "transition_levels": [{"charges": "+1/-1", "above_valence_band_eV": 1.62, "below_conduction_band_eV": 0.66}], "formation_energy_with_fermi_level_at_valence_band_top_eV": {"+1": -0.73, "-1": 2.52}, "formation_energy_with_fermi_level_in_mid_gap_eV": 0.42, "growth_for_these_energies": {"favours_the_defect": "most", "chemical_potentials_from_elements_at_0_K_eV": {"Cl": -1.88, "S": -1.13}, "in_equilibrium_with": ["the phases into which the crystal would decompose, in its place", "elemental Si", "solid SiS₂ from the Materials Project", "solid SiCl₄ from the Materials Project"]}}, "structure": {"cell": {"a": 11.987, "b": 3.532, "c": 10.344, "beta": 91.49}, "sites": [["In", "4i", 0.0937, 0, 0.082], ["Si", "4i", 0.3942, 0, 0.2956], ["S", "4i", 0.1464, 0, 0.5897], ["S", "4i", 0.3091, 0, 0.1141], ["S", "4i", 0.4303, 0, 0.7359]], "relaxed_in": "r²SCAN+rVV10", "starting_structure": "a calculated one from the Alexandria database"}, "ground_state": {"method": "r²SCAN+rVV10", "program": "our DFT code", "energy_above_hull_meV_per_atom": 61, "magnetic_order": "none"}, "notes_on_the_results": {"notes": ["Aligned by the mean electrostatic potential, HSE06's valence-band top lies 0.25 eV below r²SCAN+rVV10's, and its conduction-band bottom 0.20 eV above r²SCAN+rVV10's, whose gap is 1.84 eV with the supercell's settings. Unless it is said below, a deep level stays put while those edges move, so its depth changes by that edge's shift.", "The level (+1/−1) is where those two charges cross, but the charge 0 may be stable between them, since the search for a trapped electron found only one that has at most a quarter of its orbital on any one atom, and whose depth this method can't give. The charge of −1 may not be stable at all, since the state at a charge of 0 may lie lower.", "At a charge of +1, it has 1 Si at 2.11 Å, where S had 1 Si at 2.11 Å, and lies 0.3 Å off the site. At a charge of −1, it has 3 In at 2.54 to 3.10 Å, where S had 1 Si at 2.11 Å and 3 In at 2.59 to 2.95 Å (of which 1 Si is now 3.41 Å away), and lies 0.4 Å off the site, and one Si atom has moved 1.4 Å away from the defect's site.", "These energies put the crystal 60 meV per atom above its competing phases of other formulas, so it is taken as level with them, which narrows the chemical potentials' range or fixes them.", "At a charge of +1 at least one starting structure didn't settle, or rearranged the whole cell, and is left out.", "These further numbers aren't settled. A state at a charge of 0 isn't counted, since a carrier might trap itself more deeply. If it is counted, then by r²SCAN+rVV10's own states, at +1, 0 and −1, the metastable (+1/0) lies 0.45 eV below the conduction-band bottom. At a charge of 0 the search for a trapped electron found one that is bound by 0.51 eV, but only 13% of it lies on its leading atom. The distortion that traps the electron costs 0.59 eV, so that its light would peak at 1.19 eV.", "Cl₂ is taken as no richer than at 1000 K and 1 bar, and all else is at 0 K. With the Fermi level less than 0.73 eV above the valence-band top its energy is below zero, so it would form until it had pushed the Fermi level back. No growth is in equilibrium with so unstable a crystal. Its own atoms' chemical potentials are on average 0.06 eV higher than those that are used, and one element's may be many times that, which would shift the formation energies, but not the levels.", "The remaining notes are on the crystal's structure and ground state.", "The crystal lies 61 meV per atom above another structure of this formula, one built by analogy with a form of InSiTe₃, in space group P-31m."], "on_the_method": {"known_error": "Twenty donors' levels were 0.15 eV from measured ones on average, but the seven deeper than 0.1 eV were 0.4 off and the worst 1.4; formation energies were 0.5 eV off for Schottky and Frenkel pairs, nearly all in halides, and a like calculation of neutral oxygen vacancies was 0.8 eV off."}}, "run_times": {"this_property": ["Our DFT code, r²SCAN single point, 2 runs (10 atoms): 8 s (60 k-points) and 14 s (192 k-points) on 4 vCPUs (AMD EPYC).", "Our DFT code, r²SCAN single point with band energies (10 atoms, 60 k-points, bands at 105 k-points): 8 s on 16 vCPUs (AMD EPYC).", "Our DFT code, r²SCAN single point with band energies, 2 runs (10 atoms, 60 k-points): 9 s (bands at 44 k-points) and 11 s (bands at 33 k-points) on 4 vCPUs (AMD EPYC).", "Our DFT code, HSE06 single point with band energies (10 atoms, 60 k-points, bands at 6 k-points): 86 s on 16 vCPUs (AMD EPYC).", "Our DFT code, r²SCAN single point with band energies (10 atoms, 96 k-points, bands at 4 k-points): 14 s on 4 vCPUs (Intel Xeon).", "Our DFT code, r²SCAN DFPT Γ-point phonons, permittivity and Born charges with their ground state (10 atoms, 80 k-points, further k-points of its own for the field's response): 22 s on 16 vCPUs (AMD EPYC).", "pydefect, finite-size charge corrections, 26 runs: 2 to 4 s each on 4 vCPUs (AMD EPYC), summing to 67 s.", "Its runs, timed or not, include those on the perfect crystal, and any on an element, but not those behind its hull of competing phases."]}}